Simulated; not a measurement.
{"formula": "MgSe", "space_group": "P6_3mc", "property": "point defect", "of": {"defect": "F on Se's site"}, "method": {"name": "r²SCAN+rVV10 supercell at one k-point, searched from several starting structures in PBEsol, corrected for its size, and set against HSE06's band edges", "program": "VASP 6.6.1, with our DFT code for the band edges and the permittivity, and pydefect 0.10.1 for the correction", "known_error": "Twenty donors' levels were 0.15 eV from measured ones on average, but the seven deeper than 0.1 eV were 0.4 off and the worst 1.4; formation energies were 0.5 eV off for Schottky and Frenkel pairs, nearly all in halides, and a like calculation of neutral oxygen vacancies was 0.8 eV off."}, "notes": ["Charges from +1 to −1 were calculated, in a supercell of 48 atoms whose images lie 10.8 Å apart. There, at one mean-value k-point, away from Γ, VASP relaxed nine defect structures with PBEsol, and then, with r²SCAN+rVV10, the best at each charge that the defect held. A relaxation stops, often at its first step in the second functional, once it is predicted to gain under 4 meV more in the first or 8 meV in the second, and that gain is counted. One that runs out of steps may have up to 50 meV left. The size correction (after Kumagai and Oba) uses a static permittivity of 6.5 to 7.0 by axis.", "The remaining notes are on the crystal's structure and ground state.", "A real form can lie above another if it is made at high pressure or temperature. DFT can also misrank two forms, as r²SCAN puts rutile above anatase, and hcp Co above bcc.", "The gap in r²SCAN+rVV10 is typically 20 to 30% too narrow, by our tests."], "caution": "Some of these results are doubtful; see the notes after them.", "values": {"host_band_gap_eV": 3.69, "stable_charges": [1, 0, -1], "transition_levels": [{"charges": "+1/0", "above_valence_band_eV": 2.86, "below_conduction_band_eV": 0.82}, {"charges": "0/-1", "above_valence_band_eV": 3.23, "below_conduction_band_eV": 0.46}], "formation_energy_with_fermi_level_at_valence_band_top_eV": {"+1": -0.76, "0": 2.1, "-1": 5.33}, "formation_energy_with_fermi_level_in_mid_gap_eV": 1.08, "growth_for_these_energies": {"favours_the_defect": "most", "chemical_potentials_from_elements_at_0_K_eV": {"F": -5.81, "Se": -2.91}, "in_equilibrium_with": ["elemental Mg", "solid MgF₂ from the Materials Project"]}, "unpaired_electrons": {"+1": 0, "0": 1, "-1": 0}, "capture_of_a_carrier": {"charge_before": 0, "captures": "hole", "zero_phonon_line_eV": 2.86, "relaxation_energy_eV": 0.91, "mean_phonon_energy_meV": 29, "huang_rhys_factor": 31.1, "classical_barrier_to_nonradiative_capture_eV": 1.05, "emission_peak_if_radiative_eV": 1.95, "emission_width_at_300_K_eV": 0.54}}, "structure": {"cell": {"a": 4.208, "c": 6.791}, "sites": [["Mg", "2b", "1/3", "2/3", 0], ["Se", "2b", "1/3", "2/3", 0.3787]], "relaxed_in": "r²SCAN+rVV10", "starting_structure": "a calculated one from the Materials Project"}, "ground_state": {"method": "r²SCAN+rVV10", "program": "our DFT code", "energy_above_hull_meV_per_atom": 19, "magnetic_order": "none"}, "notes_on_the_results": {"notes": ["Aligned by the mean electrostatic potential, HSE06's valence-band top lies 0.33 eV below r²SCAN+rVV10's, and its conduction-band bottom 0.03 eV above r²SCAN+rVV10's, whose gap is 3.32 eV with the supercell's settings. Unless it is said below, a deep level stays put while those edges move, so its depth changes by that edge's shift.", "At a charge of +1, it has 3 Mg at 2.15 Å, where Se had 4 Mg at 2.57 Å, and lies 0.7 Å off the site, and one Mg atom has moved 0.8 Å away from the defect's site. At a charge of 0, with one unpaired electron and 35% of the atoms' spin on one Mg and one F, it has 3 Mg at 2.07 to 2.10 Å, where Se had 4 Mg at 2.57 Å, and lies 0.9 Å off the site. At a charge of −1, it has 3 Mg at 2.04 to 2.07 Å, where Se had 4 Mg at 2.57 Å, and lies 1.4 Å off the site.", "At a charge of 0 the defect can capture a hole from the valence-band top, which frees 2.86 eV. The atoms then move, by 4.8 amu^½ Å in mass-weighted distance, and give 0.91 eV to phonons, so the emission peaks at 1.95 eV. Of that relaxation, 0.17 eV is the correction for the cell's size, mostly for the ions' polarisation beyond it. The motion and its forces are only those within the cell. By the forces that set off that motion, the phonons' mean energy is 29 meV, and so the Huang–Rhys factor is 31. That makes the band 0.38 eV wide at half its height in the cold, and 0.54 eV at 300 K. The two states' parabolas cross 1.1 eV up, which is the classical barrier to capture without light. Any error in HSE06's gap passes into these energies. Stiff modes rule the phonons' mean energy, so the Huang–Rhys factor is a lower bound. In our tests in GaN, this method's emission peaks were 0.15 to 0.9 eV too low.", "F₂ is taken as no richer than at 1000 K and 1 bar, and all else is at 0 K. With the Fermi level less than 0.76 eV above the valence-band top its energy is below zero, so it would form until it had pushed the Fermi level back.", "Only the nearest neighbours are listed, so longer bonds may be left out. HSE06 often makes so wide a gap too narrow, by a few tenths of an eV or, in the widest, by over 2 eV, so levels may lie further from one edge or both than is given, and one just inside the true gap may be missed. The edges' error also passes into the formation energies of charged states, and of those with a shallow or localised carrier.", "The remaining notes are on the crystal's structure and ground state.", "The crystal lies 19 meV per atom above another structure of this formula, a measured one (COD 9008673) in space group Fm-3m."]}, "run_times": {"this_property": ["Our DFT code, r²SCAN single point, 2 runs (4 atoms): 3 s (144 k-points) and 4 s (486 k-points) on 4 vCPUs (AMD EPYC).", "Our DFT code, r²SCAN single point with band energies, 3 runs (4 atoms): from 2 s (144 k-points, bands at 3 k-points) to 5 s (144 k-points, bands at 64 k-points) on 4 vCPUs (AMD EPYC), summing to 10 s.", "Our DFT code, HSE06 single point with band energies (4 atoms, 75 k-points, bands at 1 k-point): 11 s on 16 vCPUs (Intel Xeon).", "Our DFT code, r²SCAN DFPT Γ-point phonons, permittivity and Born charges with their ground state (4 atoms, 144 k-points, 144-point k-mesh for the field's response in a reduced basis): 48 s on 4 vCPUs (AMD EPYC).", "pydefect, finite-size charge corrections, 10 runs: 2 s each on 4 vCPUs (Intel Xeon), summing to 20 s.", "Its runs, timed or not, include those on the perfect crystal, and any on an element, but not those behind its hull of competing phases."]}}